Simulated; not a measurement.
{"formula": "Ba2ZnGe2", "space_group": "C2/m", "property": "Bader charges", "method": {"name": "r²SCAN, with Bader's analysis of the density", "program": "our DFT code", "known_error": "In our tests on over 100 crystals, our DFT code's and VASP's mean charges of an element differed by 0.01 e in the median, and by about 0.3 e at most, in perchlorates, where our DFT code's match a calculation with all the electrons."}, "notes": ["Sites are numbered by element in the order of the structure's list, and are given only where an element's atoms differ by 0.05 e or more.", "A Bader charge is not an oxidation state: in a salt it's usually smaller, and in an alloy it also counts how the atoms share the space.", "Our own script averages the atoms' charges, and gives any maximum of the density on a bond between two like atoms of a non-metal or metalloid to those atoms.", "Electrons between the atoms, as in an electride, count as an atom's unless the density has a maximum there."], "structure": {"cell": {"a": 12.279, "b": 4.629, "c": 11.536, "beta": 115.11}, "sites": [["Ba", "4i", 0.1092, 0, 0.4105], ["Ba", "4i", 0.2854, 0, 0.8485], ["Zn", "4i", 0.4474, 0, 0.1858], ["Ge", "4i", 0.0379, 0, 0.9136], ["Ge", "4i", 0.4019, 0, 0.3871]], "relaxed_in": "r²SCAN", "starting_structure": "a calculated one from the Alexandria database"}, "values": {"mean_charges_e": {"Ba": 1.18, "Zn": -0.16, "Ge": -1.11}, "charges_of_unlike_sites_e": {"Ba1": 1.13, "Ba2": 1.24, "Ge1": -0.97, "Ge2": -1.24}, "mean_basin_volumes_Å3": {"Ba": 29.8, "Zn": 22.6, "Ge": 33.1}}, "ground_state": {"method": "r²SCAN", "program": "our DFT code", "energy_above_hull_meV_per_atom": 75, "magnetic_order": "none"}, "run_times": {"this_property": ["Our DFT code, r²SCAN single point with Bader charges (10 atoms, 384 k-points): 16 s on 16 vCPUs (AMD EPYC)."]}}